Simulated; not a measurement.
{"formula": "Nb2CrRh", "space_group": "P4/mmm", "property": "relaxed structure and formation energy", "method": {"name": "r²SCAN", "program": "dft", "known_error": "On alloys and other crystals with few anions or none in our tests, it missed measured formation enthalpies by 0.05 eV per atom and volumes by 1.5% on average. Its competing phases and elements may have used any of our builds. Put on one zero, their energies agreed within 0.13 meV per atom in nine of ten, but about one magnetic run in fifty ended in another state."}, "notes": ["A learned potential took the relaxation's first steps, and DFT finished it. No distortion of lower symmetry was looked for, except any that an order of spins or orbitals brings, so the crystal may be unstable against one.", "The hull is built from a list of measured and predicted phases of these elements, in the same method. Most of those were relaxed by a learned potential and then loosely by DFT, which in a few left the potential's cell as it was.", "In our tests the cohesive energies of 22 transition metals missed by 0.4 eV per atom on average, and a compound carries its elements' errors in proportion.", "The states at the Fermi level are averaged over about 0.1 eV.", "The formation energy is relative to bcc Nb, antiferromagnetic bcc Cr and fcc Rh.", "Our list of phases has no other structure of this formula, so none was compared.", "r²SCAN puts the magnetic metals Cr, Fe and Co too low in energy beside many of their compounds, so one that has been made can seem unstable, most of all where that element is among its competing phases. In our tests, the formation energies of CoSb, Co₂P, Zr₂Co, HfCo₂, FeGe, FeSi and Cr₃Si lay about 0.1 to 0.2 eV per atom above measured ones, but those of Pt's alloys with Cr or Fe (CrPt₃, FePt, FePt₃ and Fe₃Pt) lay about as far below."], "structure": {"cell": {"a": 3.112, "c": 6.307}, "sites": [["Nb", "2g", 0, 0, 0.2341], ["Cr", "1c", 0.5, 0.5, 0], ["Rh", "1d", 0.5, 0.5, 0.5]], "relaxed_in": "r²SCAN", "before_relaxation": {"source": "a calculated one from the Alexandria database", "space_group": "P4/mmm", "cell": {"a": 3.131, "c": 6.366}, "sites": [["Nb", "2g", 0, 0, 0.2336], ["Cr", "1c", 0.5, 0.5, 0], ["Rh", "1d", 0.5, 0.5, 0.5]]}}, "values": {"formation_energy_eV_per_atom": -0.152, "energy_above_hull_meV_per_atom": 122, "cohesive_energy_eV_per_atom": 5.6, "band_gap_eV": 0.0, "states_at_fermi_level_per_eV_per_atom": 0.75, "unenhanced_sommerfeld_coefficient_mJ_per_K2_per_mol_of_atoms": 1.76, "density_g_per_cm3": 9.26, "volume_Å3_per_atom": 15.27, "magnetic_order": "none", "dimensions_of_bonding": 3, "is_polar": false, "nearest_neighbours_Å": {"Nb–Cr": 2.65, "Nb–Rh": 2.77}, "neighbours": {"Nb": "4 Cr at 2.65 Å, 4 Rh at 2.77 Å and 6 Nb (1 at 2.95, 4 at 3.11 and 1 at 3.35 Å)", "Cr": "8 Nb at 2.65 Å, 4 Cr at 3.11 Å and 2 Rh at 3.15 Å", "Rh": "8 Nb at 2.77 Å, 4 Rh at 3.11 Å and 2 Cr at 3.15 Å"}, "lowest_mixture_of_other_formulas": [{"formula": "Nb2Rh", "space_group": "P4_2/mnm", "share_of_atoms": 0.75, "formation_energy_eV_per_atom": -0.365, "structure_is_from": "Alexandria"}, {"formula": "Cr", "share_of_atoms": 0.25}], "energy_above_that_mixture_meV_per_atom": 122}, "notes_on_the_results": {"notes": ["No lower state came from starting with parallel or opposed spins."]}, "run_times": {"relaxation_and_ground_state": ["The learned potential PET-OMat, first guess at the structure, which DFT may not use (4 atoms): 12 s on 4 vCPUs (AMD EPYC).", "r²SCAN single point, 23 runs: from 5 s (4 atoms, 512 k-points, light settings) to 43 s (8 atoms, 256 k-points, spin-polarised, light settings) on 4 vCPUs (Intel Xeon), summing to 6.6 min.", "r²SCAN single point (16 atoms, 128 k-points, spin-polarised, light settings): 30 s on 16 vCPUs (Intel Xeon).", "r²SCAN relaxation (4 atoms, 576 k-points, 5 steps): 10 s on 4 vCPUs (Intel Xeon).", "r²SCAN relaxation (4 atoms, 3,388 k-points, 5 steps): 9 s on 16 vCPUs (AMD EPYC).", "r²SCAN single point with band energies (4 atoms, 810 k-points, bands at 306 k-points): 11 s on 4 vCPUs (Intel Xeon).", "Together these used 39 vCPU-minutes."]}}